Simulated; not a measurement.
{"formula": "SiO2", "space_group": "P2/c", "property": "orbital make-up of the electronic states", "method": {"name": "r²SCAN, with Löwdin's projections of the states", "program": "our DFT code", "known_error": "In our tests on 61 crystals, our DFT code and VASP agreed within 0.05 eV on a centre and 1 point on a share nine times in ten, but another choice of orbitals often changes a share by 10 to 60% of itself, and typically moves a centre by 0.1 eV, or by 0.3 for an early metal's d and 0.7 for a metal's p."}, "notes": ["Our DFT code projects the states on free atoms' orbitals, made orthogonal by Löwdin's method, and our own script averages over energy, so counts and shares are approximate.", "A shell's centre is the mean energy of the middle 80% of its filled states, over all its element's atoms, and its marks are the means around their 10% and 90% points. Its count includes its share of the bonds, so a formally empty shell has one too.", "What a shell has below the lowest energy that is counted, as in the 2s bands of N, O and F, is left out, so its count can be short.", "Energies are from the valence-band top, and states are counted down to −12 eV. A shell may have gaps between its marks, so its centre is a mean and needn't be a level. Weight in a distant band can pull a mark far out, and the centre too.", "The shares of the highest filled and the lowest empty state are means over any states that are degenerate with them. Those within 0.3 eV can differ, since a flatter band nearby can outweigh that state.", "The remaining notes are on the crystal's structure and ground state.", "The gap in r²SCAN is typically 20 to 30% too narrow, by our tests."], "caution": "Some of these results are doubtful; see the notes after them.", "structure": {"cell": {"a": 7.399, "b": 8.769, "c": 17.289, "beta": 114.19}, "sites": [["Si", "2e", 0, 0.4953, 0.25], ["Si", "4g", 0.0656, 0.1747, 0.0089], ["Si", "4g", 0.2715, 0.3449, 0.92], ["Si", "4g", 0.2898, 0.3501, 0.1793], ["Si", "4g", 0.31, 0.3973, 0.5561], ["O", "2a", 0, 0, 0], ["O", "2f", 0.5, 0.2911, 0.25], ["O", "4g", 0.1281, 0.3908, 0.8251], ["O", "4g", 0.1286, 0.2807, 0.5291], ["O", "4g", 0.1397, 0.385, 0.2234], ["O", "4g", 0.1926, 0.1981, 0.9528], ["O", "4g", 0.1968, 0.2205, 0.107], ["O", "4g", 0.2762, 0.4886, 0.9788], ["O", "4g", 0.3259, 0.4934, 0.6381], ["O", "4g", 0.4875, 0.3049, 0.9235]], "relaxed_in": "r²SCAN", "starting_structure": "a calculated one from the Materials Project"}, "values": {"filled_shells": {"Si 3p": {"electrons_per_atom": 0.9, "centre_eV": -4.57, "lower_mark_eV": -6.9, "upper_mark_eV": -1.7}, "O 2p": {"electrons_per_atom": 5.2, "centre_eV": -2.7, "lower_mark_eV": -6.8, "upper_mark_eV": -0.4}}, "shares_within_0.3_eV_of_the_valence_band_top_percent": {"O 2p": 98, "Si 3p": 1, "the rest": 1}, "shares_within_0.3_eV_of_the_conduction_band_bottom_percent": {"Si 3p": 6, "O 2p": 3, "the rest": 91}, "shares_of_the_highest_filled_state_percent": {"O 2p": 99, "the rest": 1}, "shares_of_the_lowest_empty_state_percent": {"O 2p": 2, "the rest": 98}}, "ground_state": {"method": "r²SCAN", "program": "our DFT code", "energy_above_hull_meV_per_atom": 28, "magnetic_order": "none"}, "notes_on_the_results": {"notes": ["The rest of the states lies in shells that aren't named, such as most elements' outer s, or in no orbital, as between the atoms. At the conduction-band bottom it is so large that the named shells are a poor description.", "The remaining notes are on the crystal's structure and ground state.", "The crystal lies 28 meV per atom above another structure of this formula, a measured one (COD 9005017) in space group P3_221."]}, "run_times": {"this_property": ["Our DFT code, r²SCAN single point with density of states (54 atoms, 36 k-points, 224-point k-mesh for the density of states): 2.8 min on 16 vCPUs (AMD EPYC)."]}}